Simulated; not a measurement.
{"material": "amorphous Zr₇₀Pb₃₀ oxide", "family": "optical oxide films and glasses", "design": {"base": "Zr", "second": "Pb", "second_percent": 30, "third": null, "third_percent": 0, "fourth": null, "fourth_percent": 0}, "nominal_atomic_percent": {"O": 62.96, "Pb": 11.11, "Zr": 25.93}, "method": "The learned potential PET-MAD-S 1.6 cooled 6 melts of about 100 atoms (starting temperature 4100 to 4300 K) at 91 to 95 K/ps, with its pressure corrected to DFT's, to 45% of their starting temperature, and then to 300 K in a few ps. r²SCAN+rVV10 then relaxed each glass's atoms and volume at 0 K. Springs kept the hot anions from pairing. So fast a quench leaves more disorder than a real glass has, and the composition may really crystallise or unmix. VASP then calculated the cells in r²SCAN+rVV10 at one k-point, without spin. A learned potential proposes how the ions follow a strain or a field, and directions in which it slides are pinned. That can leave one cell's modulus a fifth too high. The moduli are Voigt's averages, an upper bound. Neighbours are counted within 1.32 times the cation's usual distance to its three nearest anions, and their means are over the cations. The mean bond length averages each kind of bond's median. The formation energy is from the elements' crystals and molecules, with no correction. The electrons' responses are plain r²SCAN's. The spectrum is of independent electrons on a finer mesh, with the empty bands raised by HSE06's shift. Tauc's line is fitted where α is 30,000 to 200,000 per cm, and no gap is given where it ends well below the cells' lowest transitions. The index is at 633 nm, from ε∞ in a finite field, with that spectrum's dispersion.", "check_against_measurements": {"summary": "Against measurements on dense films and bulk glasses of oxides and oxynitrides, this method's mean error, and its root-mean-square error in a change, were: density 1% low and 5% (45 cases); Young's modulus 18% low and 21% (29 cases); index 1% high and 3% (34 cases); dielectric constant κ 3% low and 37% (76 cases); Tauc gap 13% low and 23% (31 cases, and 1 with no value). Over amorphous materials of all sorts, they were 1% high and 2% for 50 bond lengths, and 1% high and 13% for 53 coordination numbers. No formation energy or thermal conductivity was compared.", "properties": {"density": {"bar": "met", "least_change_taken_as_resolved": "12%"}, "Young's modulus": {"bar": "missed, with an error in a change of 21% (23% among films), against a bar of 11% and 64% for predicting no change", "least_change_taken_as_resolved": "26%"}, "refractive index": {"bar": "missed, with an error in a change of 4.1% among films, against a bar of 3.5% and 19% for predicting no change", "least_change_taken_as_resolved": "7%"}, "dielectric constant κ": {"bar": "missed, with an error in a change of 37% (45% among films), against a bar of 15% and 90% for predicting no change", "least_change_taken_as_resolved": "57%"}, "Tauc gap": {"bar": "missed, with an error in a change of 23%, against a bar of 9% and 39% for predicting no change", "least_change_taken_as_resolved": "26%"}, "mean bond length": {"bar": "missed, with an error in a change of 2.7% among films, against a bar of 2% and 22% for predicting no change", "least_change_taken_as_resolved": "4%"}, "mean coordination number": {"bar": "missed, with an error in a change of 13% (15% among films), against a bar of 10% and 69% for predicting no change", "least_change_taken_as_resolved": "17%"}}}, "known_limit": "In the comparison with measurements, five of nine films with much La or Zr had a calculated κ of 1.6 to 1.8 times the measured one, though two of LaLuO₃ had a third too little. So a rise in κ that comes from adding either may not be real.", "density_g_per_cm3": {"mean": 6.417, "standard_error": 0.052, "cells": 6}, "youngs_modulus_gpa": {"mean": 85.939, "standard_error": 2.875, "cells": 6}, "refractive_index": {"mean": 2.264, "standard_error": 0.011, "cells": 4}, "static_dielectric_constant": {"mean": 24.425, "standard_error": 0.924, "cells": 4}, "tauc_gap_ev": {"mean": 3.659, "standard_error": 0.133, "cells": 4}, "mean_coordination": {"mean": 5.928, "standard_error": 0.06, "cells": 6}, "mean_bond_length_angstrom": {"mean": 2.213, "standard_error": 0.002, "cells": 6}, "formation_energy_ev_per_atom": {"mean": -3.101, "standard_error": 0.011, "cells": 6}, "neighbours": {"O": {"Pb": {"number": 0.945, "median_distance_angstrom": 2.474}, "Zr": {"number": 2.544, "median_distance_angstrom": 2.116}}, "Pb": {"O": {"number": 5.343, "median_distance_angstrom": 2.474}}, "Zr": {"O": {"number": 6.179, "median_distance_angstrom": 2.116}}}, "spectrum": {"note": "Near and below the gap it includes the defect states that so fast a quench leaves.", "photon_energy_ev": [2.7, 3.2, 3.7, 4.2, 4.7, 5.2, 5.7, 6.2, 6.7], "epsilon_2": [0.0, 0.0, 0.049, 0.358, 1.034, 2.055, 3.289, 4.927, 6.336]}, "notes_on_the_results": {"remarks": ["HSE06's highest filled and lowest empty levels at Γ, which may be a defect's, lie 3.59, 3.44, 4.26, 3.76 eV apart in the cells. It puts the six levels on each side of the gap 0.77 eV further apart, on average, than r²SCAN does.", "Tauc's line is fitted to the cells' mean r²SCAN spectrum of independent electrons, raised by that much, where α is 30,000 to 200,000 cm⁻¹. α first reaches 10,000 cm⁻¹ at 4.05 eV and 100,000 cm⁻¹ at 4.80 eV.", "The cells' own indices are 2.284, 2.282, 2.251, 2.240, and those cells' mean density is 6.481 g/cm³."]}, "run_times": ["melt and quench on the learned potential PET-MAD-S 1.6 (with VASP's single points, to correct its pressure), 6 runs (100 to 102 atoms): 3,357 to 5,413 s each on 4 vCPUs (AMD EPYC, Intel Xeon).", "r²SCAN+rVV10 relaxation in VASP, 6 runs (100 to 102 atoms): 335 to 1,082 s each on 16 vCPUs (AMD EPYC, Intel Xeon).", "r²SCAN response to a field in VASP, 4 runs (100 atoms): 1,357 to 2,713 s each on 16 vCPUs (AMD EPYC, Intel Xeon).", "r²SCAN response to a field in VASP (again, by damped steps, as the Born charges had missed their sum rule), 4 runs (100 atoms): 3,363 to 4,603 s each on 16 vCPUs (AMD EPYC, Intel Xeon).", "r²SCAN+rVV10 force constants in VASP, 4 runs (100 atoms): 366 to 719 s each on 16 vCPUs (AMD EPYC).", "r²SCAN+rVV10 elastic constants in VASP, 6 runs (100 to 102 atoms): 722 to 1,812 s each on 16 vCPUs (AMD EPYC).", "HSE06 levels in VASP, 4 runs (100 atoms): 278 to 522 s each on 16 vCPUs (AMD EPYC, Intel Xeon).", "r²SCAN optical spectrum in VASP, 4 runs (100 atoms): 663 to 1,465 s each on 16 vCPUs (AMD EPYC, Intel Xeon)."]}